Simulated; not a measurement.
{"step": "CH2CHCH* + O* → CHCHCH* + OH*", "face": "Mo(110)", "about": "Part of a network of reactions for the thermal atomic layer deposition of Mo on itself. The slab was cut from the crystal at rev-vdW-DF2's lattice (a = 3.149 Å), and is 6.7 Å thick, with its lowest 50% of atoms held. In rev-vdW-DF2's tests of this slab with Cl, CO and an adatom, a finer k-mesh than the energies' moved an energy of adsorption by up to 0.03 eV (1.5%), a wider cell (where the site was the same) by 0.02 eV (0.8%), and more held layers by 0.02 eV (0.9%), where the percentages are of those energies' mean size. ", "method": "Plane-wave PAW DFT in our DFT code. rev-vdW-DF2 made the structures and vibrations, from starts that learned potentials proposed, and r²SCAN+rVV10, optB88-vdW and RPBE are single points on those structures. optB88-vdW is close kin to rev-vdW-DF2, so their agreement shows little, and RPBE has no dispersion, so it binds large fragments too weakly. A star marks what is adsorbed. Each fragment is alone in its cell on a clean face, where a film that grows is crowded and rough. Energies are electronic, with no zero-point energy unless they say so. The slab is Mo64, with its lowest 32 atoms held, in a cell of 1.12 nm² by 22.5 Å, with a dipole correction. Its k-mesh is 2×2 shifted for structures and 3×3 for energies, which are extrapolated from a Gaussian smearing of 0.2 eV. Each energy had a search for lower electronic states. rev-vdW-DF2's also tested for a magnet, and the other methods have spin only where it found one. Wavenumbers are with the slab held still, so by the reduced mass the stretch of a bond to one of its atoms is too low, by up to about half where that atom is much the lighter. Reactants and products are each at their lowest found, and apart, from runs that aren't among those timed here. Atoms count as bonded within 1.22 times the sum of their covalent radii plus 0.1 Å, and hollows of different stacking aren't told apart.", "search": "The learned potential PET-MAD began 18 scans and 40 guesses with the bonds half made, and refined the lowest, which it also tried at 24 other places. Another learned potential climbed from 32 copies of the lowest tops. DFT tried 4 of the lowest paths, and a lower one may exist. Moves between sites and conformers are taken to be faster than the step. One calculator jumped between all these structures, which is the likely cause of any warning on its trajectory's energy.", "known_errors": ["Against 15 barriers of small molecules on Ru, Rh, Ir and NiAl, derived from measurements (three are those of functionals that match molecular beams, one of them RPBE), the mean absolute error was 0.41 eV (46% of the mean size) in rev-vdW-DF2, 0.50 (55%) in r²SCAN+rVV10, 0.35 (39%) in optB88-vdW and 0.16 (18%) in RPBE. On average rev-vdW-DF2 put the 7 from the gas 0.56 eV (77%) too low, the 5 splittings on the surface 0.29 eV (31%) too low and the 3 recombinations 0.28 eV (22%) too high. In rev-vdW-DF2, 29 differences between them of over 0.2 eV (0.87 on average) were 58% off, and 86% had the right sign. So rev-vdW-DF2 missed our pass mark (0.2 eV and 25%, with differences under 50% off and 85% right in sign). RPBE met it. Trends between faces are barely tested. No measured case had a halogen, a precursor or a large ligand, or was on Mo or a silicide.", "A random 162 steps were searched again on PET-MAD alone, about three times as hard and from another seed. In rev-vdW-DF2 its top was over 0.1 eV lower (about 14% of a typical barrier) in 24, and that much higher in 11. Only 10 of the lower ones were converged saddles that lead to the products, and those were at most 0.5 eV lower.", "As a test of the program alone, VASP made r²SCAN+rVV10 single points on the same structures for 1099 steps of smaller fragments without spin. Its barriers differed from our DFT code's by a mean 0.004 eV (0.6% of their mean size), and by at most 0.03."], "outcome": "The top is a saddle that was converged on DFT's forces, with a negative curvature along its mode. DFT relaxations from its two sides gave the structures before and after it. Those could stop at 0.05 eV/Å, so either may be a shelf and no true minimum.", "top_above_the_reactants_eV": {"rev-vdW-DF2": 1.31, "r²SCAN+rVV10": 1.37, "optB88-vdW": 1.36, "RPBE": 1.38, "range": "0.07 eV, 5% of their mean size (0.06 eV without RPBE)"}, "reaction_energy_eV": {"rev-vdW-DF2": 0.68, "r²SCAN+rVV10": 0.66, "optB88-vdW": 0.74, "RPBE": 0.75, "range": "0.09 eV, 13% of their mean size (0.08 eV without RPBE)", "signs": "agree"}, "rates": {"about": "By transition-state theory, at kT/h over the highest in free energy of the top and the two sides, with no tunnelling, diffusion or count of equivalent paths. Where two fragments meet, a constant is per site, and is to be multiplied by both coverages. The adsorbate's atoms vibrate harmonically on a rigid slab, with imaginary modes and those under 50 cm⁻¹ raised to that, which understates the entropy of what is loosely bound.", "°C": [200, 300, 400], "forward": {"rev-vdW-DF2_zero_point_change_to_the_top_eV": -0.1, "rev-vdW-DF2_prefactor_over_the_top_at_300_°C_per_s": "6.3e+12", "log10_rate_constant_per_s": {"rev-vdW-DF2": [-0.1, 2.2, 3.8], "r²SCAN+rVV10": [-0.7, 1.7, 3.4], "optB88-vdW": [-0.6, 1.7, 3.4], "RPBE": [-0.9, 1.6, 3.3], "range": [0.8, 0.6, 0.5], "range_without_RPBE": [0.6, 0.5, 0.4]}}, "backward": {"rev-vdW-DF2_zero_point_change_to_the_top_eV": -0.06, "rev-vdW-DF2_prefactor_over_the_top_at_300_°C_per_s": "3.1e+12", "log10_rate_constant_per_s": {"rev-vdW-DF2": [6.5, 7.5, 8.2], "r²SCAN+rVV10": [5.6, 6.8, 7.6], "optB88-vdW": [6.6, 7.6, 8.3], "RPBE": [6.4, 7.5, 8.2], "range": [1.0, 0.8, 0.7], "range_without_RPBE": [1.0, 0.8, 0.7]}}}, "in_rev-vdW-DF2": {"apart": {"CH2CHCH*": "C to 3 Mo; H to 1 Mo (×2); C to 1 Mo; C to 2 Mo", "O*": "O to 3 Mo", "CHCHCH*": "C to 3 Mo (×3)", "OH*": "O to 3 Mo"}, "along_the_path": {"before": {"eV_against_the_top_on_the_structures_mesh": -1.0, "parting_C5–H6_Å": 1.12, "forming_H6–O8_Å": 2.33, "bonded": "C to 3 Mo; H to 1 Mo (×2); C to 1 Mo; C to 2 Mo; O to 3 Mo"}, "top": {"eV_against_the_top_on_the_structures_mesh": 0.0, "parting_C5–H6_Å": 1.51, "forming_H6–O8_Å": 1.21, "bonded": "C to 3 Mo; H to 1 Mo (×2); C to 1 Mo; C to 2 Mo; O to 3 Mo"}, "after": {"eV_against_the_top_on_the_structures_mesh": -0.59, "parting_C5–H6_Å": 2.97, "forming_H6–O8_Å": 0.97, "bonded": "C to 3 Mo (×2); C to 1 Mo; O to 3 Mo"}}, "at_the_top": {"bonds_to_the_slab_Å": {"C1–Mo(s)": [2.19, 2.21, 2.28], "H2–Mo(s)": [2.1], "C3–Mo(s)": [2.3], "C5–Mo(s)": [2.22, 2.36], "H6–Mo(s)": [2.04], "O8–Mo(s)": [2.08, 2.1, 2.28]}, "own_bonds_Å": {"C1–H2": 1.14, "C1–C3": 1.43, "C3–H4": 1.1, "C3–C5": 1.43, "C5–H7": 1.1, "H6–O8": 1.21}, "bader_charge_e": -1.92, "bader_charges_e": {"C1": -0.64, "H2": 0.0, "C3": -0.11, "H4": 0.05, "C5": -0.56, "H6": 0.42, "H7": 0.03, "O8": -1.1}, "work_function_eV": {"clean": 4.84, "with_it": 4.47}, "d_band_centre_of_the_bonded_atoms_when_clean_eV": -0.21, "largest_move_of_a_slab_atom_Å": 0.18, "wavenumbers_cm-1": "1342i 217 271 278 335 367 405 421 450 524 646 699 798 882 1014 1073 1107 1168 1240 1331 1408 2563 2995 3016", "structure_Å": "C1 0.00 0.00 1.55; H2 -0.82 0.63 2.03; C3 0.23 -1.19 2.31; H4 -0.39 -1.41 3.18; C5 1.27 -2.09 1.91; H6 2.35 -1.04 1.92; H7 1.38 -2.97 2.55; O8 2.87 -0.08 1.40; Mo(s) -0.27 -1.77 0.14; Mo(s) -1.28 0.86 -0.01; Mo(s) 1.48 0.82 0.12; Mo(s) 2.54 -1.93 0.10; Mo(s) 4.27 0.72 0.08"}}, "run_times": ["a search for a fragment's poses with the learned potential PET-MAD (71 atoms): 237 s on 16 vCPUs (AMD EPYC).", "a search for a step's saddles with the learned potential PET-MAD (72 atoms): 1,343 s on 16 vCPUs (AMD EPYC).", "rev-vdW-DF2 search for a saddle and its ends in our DFT code, with the learned potential PET-MAD choosing the steps, 2 runs (72 atoms): 553 to 845 s each on 16 vCPUs (AMD EPYC).", "rev-vdW-DF2 relaxation of a slab in our DFT code (64 atoms): 29 s on 16 vCPUs (AMD EPYC).", "rev-vdW-DF2 single point on a slab in our DFT code, with a search for lower electronic states, 3 runs (64 to 72 atoms): 19 to 386 s each on 16 vCPUs (AMD EPYC).", "r²SCAN+rVV10 single point on a slab in our DFT code, with a search for lower electronic states, 2 runs (64 to 72 atoms): 123 to 236 s each on 16 vCPUs (AMD EPYC).", "optB88-vdW single point on a slab in our DFT code, with a search for lower electronic states, 2 runs (64 to 72 atoms): 37 to 77 s each on 16 vCPUs (AMD EPYC).", "RPBE single point on a slab in our DFT code, with a search for lower electronic states, 2 runs (64 to 72 atoms): 32 to 53 s each on 16 vCPUs (AMD EPYC).", "searches for saddles and their ends with a learned potential, and not DFT (72 atoms): 12 s on one shared H100.", "rev-vdW-DF2 force constants of an adsorbate by finite differences in our DFT code, 2 runs (72 atoms): 563 to 664 s each on 16 vCPUs (AMD EPYC)."]}